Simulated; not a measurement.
{"formula": "CrN", "space_group": "R-3m", "property": "the elastic constants, and the bulk, shear and Young's moduli", "method": {"name": "small strains, starting from the crystal as relaxed in AM05", "program": "VASP 6.6.1", "run_in": "AM05", "as_run": ["VASP strained the relaxed crystal, in AM05."], "by_quantity": ["elastic constant C₁₁, elastic constant C₁₂, elastic constant C₁₃, elastic constant C₃₃, elastic constant C₄₄, elastic constant C₆₆: AM05; in the listed cell's axes, as a mean over any domains of the calculated R-3m structure"], "in_general": "The cell is strained slightly along each independent direction, its atoms are relaxed, and the elastic constants are read from the stresses, in the ground state's own method and magnetic order. The moduli are Hill's means for a dense polycrystal at 0 K. They say how a perfect crystal gives at first, and nothing of when it yields or breaks. Our DFT code, VASP or ABINIT gives the forces and stresses, and our own scripts fit the constants to them. Outside our DFT code they also relax the atoms, and they correct VASP's stress for its cutoff."}, "notes": ["VASP strained the relaxed crystal, in AM05."], "values": {"bulk_modulus_in_GPa": 279, "shear_modulus_in_GPa": 181, "Young's_modulus_in_GPa": 447}, "structure": {"cell": {"a": 2.967, "c": 6.606}, "sites": [["Cr", "3a", 0, 0, 0], ["N", "3b", 0, 0, 0.5]], "relaxed_in": "AM05", "starting_structure": "a measured one from the Crystallography Open Database"}, "notes_on_the_results": {"notes": ["Elastic constants in GPa (atoms relaxed under strains of about 2%, x along a and y in the plane of a and b): C₁₁ = 558, C₁₂ = 183, C₁₃ = 166, C₃₃ = 398, C₄₄ = 207, C₁₄ = −46.3.", "A polycrystal, by Hill's mean: bulk modulus 279 GPa, shear modulus 181 GPa, Young's modulus 447 GPa, Poisson's ratio 0.23."]}, "run_times": {"this_calculation": ["The learned potential PET-OMat, finite-difference Hessian to precondition DFT's relaxation, 5 runs (4 atoms): 1 s each on 4 vCPUs (AMD EPYC), summing to 5 s.", "VASP, AM05 relaxation in a fixed cell for the elastic constants, 5 runs (4 atoms, 25×25×25 k-mesh, spin-polarised, 1 step): 6.1 to 64 min each on 16 vCPUs (AMD EPYC), summing to 3.9 h.", "Together these used 62 vCPU-hours."]}}